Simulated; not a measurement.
{"defect": "interstitial O", "place": "2.0 Å into the Si from interface 1, Si(110) under SiO₂", "stack": "SiO₂ on Si(110)", "series": ["interstitial O in a stack of SiO₂ on Si(110), by its depth at interface 1, Si(110) under SiO₂"], "model": "The clean cell has 231 atoms and is 10.9 × 11.5 Å in the plane. It repeats 19 Å of Si and 12 Å of amorphous SiO₂, with no vacuum. In the plane the Si has r²SCAN's lattice constant (a = 5.444 Å). The film is one small, fully bonded network of about 2.3 g/cm³, which stands in for the glass. The channel's atoms with one, two and three bonds to O number 10, 1 and 0 at interface 1, and 10, 0 and 0 at interface 2. The cell is one of 48 networks that were annealed by switching bonds under a model of springs, with six H atoms on chosen sorts of site. The learned potential PET-MAD relaxed the lowest, and r²SCAN chose among eight for a low energy, a clean gap, a small field in the channel and a usual density. The cell was aged until 47 anneals and pushes with PET-MAD proposed nothing that r²SCAN put 0.01 eV lower. r²SCAN then relaxed its atoms and its period. A real interface has many local structures, and this is only one.", "method": "Plane-wave PAW DFT in our DFT code, with waves that fade out about a cutoff of 510 eV and end at 561, the one k-point (¼, ¼, ¼) and 0.01 eV of Gaussian smearing. The meta-GGA r²SCAN and the screened hybrid HSE06 each relaxed all the atoms, at a fixed lattice. The learned potential PET-MAD, which knows no charge, relaxed 70 starts near this site and proposed 32 forms. Rough neutral single points, and then the relaxed states' orbitals, suggested which charges could be stable with the Fermi level between about -0.2 and 1.4 eV on HSE06's scale below. No charge past ±4 was tried, nor past ±2 in a cell that differs from the clean one only by an O atom or an added H. r²SCAN relaxed the likeliest forms, and some that were built by rule, with the charge +1, 0 or −2. In each charge that it held, it also relaxed any new form among the lowest two that another learned potential found from those forms and 32 or more distortions. That search had two rounds, whose starts and forms are counted together, repeats included. The second had more and other distortions, and handed up to twice as many forms to r²SCAN. HSE06 relaxed the lowest of them and further starts, with the charge +1 or 0. Each charge's lowest state was then solved again, in every functional, with a free spin and a search for lower electronic states. A charge counts only if it stays at the defect. Its periodic images are removed by this study's own solution of Komsa and Pasquarello's model, with a Gaussian charge and a fitted dipole between layers of calculated permittivity, lined up at the far atoms. As a check, HSE06 relaxed each state again in a cell of twice the area, without that search. A layer's band edges are calculated apart, in the same functional on a k-mesh, and lined up by the potential at its inner atoms. They are the bulk material's, and lack a thin layer's confinement, though a monolayer's are those of the lone sheet. A crystal's have r²SCAN's shift from spin–orbit coupling, which nothing else has, and a glass's lie in the tails of its bands. No energy has vibrations or temperature.", "known_errors": "Against 10 measured levels of dangling bonds at Si and SiC under SiO₂, HSE06 was 0.58 eV off on average (28% of the gap). That failed our check, as it did no better between like cases than predicting no change. On Si its +1/0 levels were on average 0.31 eV too low (28%), and its 0/−1 levels 0.13 eV too high (12%). On SiC those of a C adatom over a second-layer C, which may not be the measured centre, were 2.01 eV too high (62%). Against 46 measured levels of main-group defects in bulk crystals, placed in the middle of such stacks' channels, HSE06 gave a value for 43, and was 0.13 eV off on average (7% of the gap). That missed our marks, but beat predicting no change between like cases. Against 24 measured levels of transition metals placed likewise, HSE06 was 0.18 eV off on average (13% of the gap). That passed our check. Against 9 measured levels in insulators, which are less surely assigned, HSE06 gave a value for 7, and was 0.54 eV off on average (8% of the insulator's calculated gap), mostly too low. That missed our marks, but beat predicting no change between like cases. Against 36 measured valence offsets at insulators, HSE06 was 0.73 eV off on average (36% of their size), mostly too low. That missed our marks, but beat predicting no change between like cases. HSE06's isotropic hyperfine couplings were a median of 22% from 9 measured ones. That missed our marks, but beat predicting no change between like cases. This stack's HSE06 barrier for holes from Si into amorphous SiO₂, as a mean over its interfaces, is 0.91 eV (20%) under the median of 4 laboratories' measurements. This stack's HSE06 barrier for electrons from the valence edge of Si into amorphous SiO₂, as a mean over its interfaces, is 0.33 eV (8%) under the median of 2 laboratories' measurements. A 4×4 k-mesh moved r²SCAN's formation energies of seven defects by up to 0.03 eV (about 1%) in a stack on Si that is 12 Å wide, and a Si vacancy's by 0.18 eV (about 5%) in one of 11 Å. The search for forms had one round unless the method says two, and it can miss a lower one, above all in a glass. After one round, a harder search put some charge over 0.1 eV lower in r²SCAN in 18 of 70 random defects, by 0.55 eV on average (19% of those formation energies) and up to 1.3. After two, a third round did so in 8 of 50 others, by 0.47 eV on average (23% of those formation energies) and up to 1.0. A state with fewer than two unpaired electrons had our DFT code's light search for lower electronic states, and its standard one lowered none of 180 such states. In 139 defects, VASP's r²SCAN levels on the same structures differed by 0.02 eV on average (0.8% of the first layer's HSE06 gap).", "notes": ["None of the other charges that were tried gave HSE06 a deep level in that range. This cell can't show a shallow level."], "conventions": "Edges, levels and orbitals count from each functional's own valence edge of Si, where that layer comes nearest to the defect. A formation energy has the Fermi level there, and exchanges atoms with O₂ molecules. Atoms keep their numbers in the clean stack. The near atoms' places count from the defect's centre, with z across the layers. Each is at its periodic image nearest that, so a bond may cross the cell's edge. An IAO charge is an atom's charge in our DFT code's intrinsic atomic orbitals.", "band_edges_eV": {"HSE06": {"Si": {"valence": 0.0, "conduction": 1.13}, "amorphous SiO₂": {"valence": -3.54, "conduction": 3.94}}, "HISS": {"Si": {"valence": 0.0, "conduction": 1.41}, "amorphous SiO₂": {"valence": -4.02, "conduction": 4.52}}, "TASK": {"Si": {"valence": 0.0, "conduction": 1.0}, "amorphous SiO₂": {"valence": -3.3, "conduction": 5.2}}, "r²SCAN": {"Si": {"valence": 0.0, "conduction": 0.76}, "amorphous SiO₂": {"valence": -2.95, "conduction": 3.41}}, "G₀W₀ from HSE06, in the bulk crystal, on HSE06's scale, with no like correction to the defect's levels": {"known_error": "G₀W₀'s edges aren't shown to be better than the hybrids'. It has no vertex terms or vibrations, its gap of Si is 1.41 eV, or 26% over the 1.12 measured at room temperature, and a start from r²SCAN made seven crystals' gaps 6 to 15% narrower.", "Si": {"valence": -0.55, "conduction": 0.86}}}, "lowest held charges as the Fermi level rises through the gap of Si": {"HSE06": ["0"], "HISS": ["0"], "TASK": ["0"], "r²SCAN": ["0"]}, "charge_states": [{"charge": "0", "formation_energy_eV": {"HSE06": -3.2, "HISS": -3.5, "r²SCAN": -3.36}, "in_HSE06": {"net_spin_moment_mu_B": 0, "atoms": [{"atom": "O232", "bonds_angstrom": {"Si112": 1.612, "Si101": 1.624}, "bond_angles_degrees": [161.6], "iao_charge": -0.92}, {"atom": "Si101", "bonds_angstrom": {"O232": 1.624, "Si89": 2.322, "Si102": 2.339, "Si98": 2.344}, "bond_angles_degrees": [98.6, 103.4, 111.2, 112.4, 114.1, 115.6], "iao_charge": 0.57, "iao_charge_in_the_clean_stack": -0.05}, {"atom": "Si112", "bonds_angstrom": {"O232": 1.612, "O161": 1.631, "Si119": 2.313, "Si109": 2.344}, "bond_angles_degrees": [91.0, 103.4, 106.6, 108.1, 118.4, 126.8], "iao_charge": 0.99, "iao_charge_in_the_clean_stack": 0.51}], "new_bonds_angstrom": {"Si101–O232": 1.62, "Si112–O232": 1.61}, "broken_bonds_angstrom": {"Si101–Si112": 3.19}, "largest_move_of_a_host_atom_angstrom": {"within 5 Å": 0.48, "beyond": 0.28}, "included_correction_for_periodic_images_eV": 0.0, "near_atoms_angstrom": {"O232": [0.0, 0.0, 0.0], "Si112": [0.85, 0.31, 1.33], "Si101": [-1.07, 0.14, -1.21], "O161": [-0.22, 0.78, 2.47], "Si109": [1.91, -1.78, 1.19], "Si89": [0.41, 0.16, -2.99], "Si102": [-2.38, -1.78, -1.01], "Si119": [2.11, 2.21, 0.96], "Si98": [-2.34, 2.11, -1.0], "Si137": [-1.06, 2.13, 2.8], "Si100": [3.14, -1.73, -0.85], "Si118": [0.39, -3.57, 1.01], "Si91": [1.78, -1.75, -2.8], "Si107": [-0.96, -3.65, -0.91], "O170": [-2.6, -1.86, 2.3], "Si85": [1.78, 2.09, -2.85], "O179": [-2.58, 1.98, 2.3]}}, "change of HSE06's formation energy in a cell of twice the area, eV": -0.03, "higher_forms_without_the_electronic_search": {"r²SCAN": [{"eV_higher": 0.47, "net_spin_moment_mu_B": 0, "new_bonds_angstrom": {"Si106–O232": 1.63, "Si117–O232": 1.61}, "broken_bonds_angstrom": {"Si106–Si117": 3.12}}, {"eV_higher": 0.53, "net_spin_moment_mu_B": 0, "new_bonds_angstrom": {"Si85–O232": 1.63, "Si97–O232": 1.64}, "broken_bonds_angstrom": {"Si85–Si97": 3.16}}, {"eV_higher": 0.61, "net_spin_moment_mu_B": 0, "new_bonds_angstrom": {"Si98–O232": 1.63, "Si101–O232": 1.63}, "broken_bonds_angstrom": {"Si98–Si101": 3.16}}]}}], "to_add_to_HSE06's_formation_energies_eV": {"with O from amorphous SiO₂ that is in equilibrium with the element Si": 4.29}, "charges_tried_and_not_held": {"HSE06": {"+1": "a hole lay in the stack's own filled states, wholly or in part"}, "r²SCAN": {"+1": "a hole lay in the stack's own filled states, wholly or in part"}}, "agreement_of_the_functionals": {"formation_energies_of_one_sign": "1 of 1"}, "run_times": ["r²SCAN relaxation in our DFT code, 9 runs (231 to 232 atoms): 48 to 252 s each on 16 vCPUs (AMD EPYC, Intel Xeon, Intel Xeon 6975P-C, Intel Xeon Platinum 8488C).", "search of the defect's forms with the learned potential PET-MAD, 2 runs (232 atoms): 326 to 460 s each on 16 vCPUs (AMD EPYC).", "r²SCAN single point with a search for lower states in our DFT code, 2 runs (231 to 232 atoms): 91 to 133 s each on 16 vCPUs (AMD EPYC, Intel Xeon).", "r²SCAN rough single points on the proposed forms in our DFT code, 5 runs (232 atoms): 51 to 98 s each on 16 vCPUs (AMD EPYC, Intel Xeon).", "relaxations with a learned potential, and not DFT, 2 runs (232 atoms): 6 to 11 s each on one shared H100.", "r²SCAN relaxation in our DFT code, 2 runs (231 to 232 atoms): 11 to 12 s each on one H100.", "HSE06 relaxation in our DFT code, 2 runs (231 to 232 atoms): 241 to 331 s each on 16 vCPUs (AMD EPYC).", "HSE06 single point with a search for lower states in our DFT code, 2 runs (231 to 232 atoms): 30 to 36 s each on one H100.", "HSE06 relaxation in our DFT code, 2 runs (232 to 463 atoms): 25 to 30 s each on one H100.", "HISS single point with a search for lower states in our DFT code, 2 runs (231 to 232 atoms): 44 to 59 s each on one H100.", "TASK single point with a search for lower states in our DFT code (232 atoms): 10 s on one H100.", "TASK single point with a search for lower states in our DFT code (231 atoms): 85 s on 16 vCPUs (AMD EPYC).", "HSE06 relaxation in our DFT code (462 atoms): 34 s on one H200."]}